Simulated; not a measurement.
{"formula": "Na2SnGeO4", "space_group": "Pmn2_1", "property": "effective masses", "method": {"name": "r²SCAN without spin–orbit coupling or phonons, as the bare bands' conductivity masses, averaged over each edge's carriers at 300 K", "program": "The DFT code and BoltzTraP2 26.3.1", "known_error": "In our tests against HSE06 with spin–orbit coupling, r²SCAN's mean masses were 8% off for the electrons of 12 semiconductors and 13% off for the holes of nine, which were mostly too light."}, "notes": ["A carrier's mass is the harmonic mean over directions.", "The distance to the next band is the least at one k-point, among the states within 0.1 eV of the edge.", "Spin–orbit coupling on its heavy atoms can change the masses markedly.", "Coordinates of k are in the reciprocal axes of the conventional cell.", "The remaining notes are on the crystal's structure and ground state.", "The gap in r²SCAN is typically 20 to 30% too narrow, by our tests."], "caution": "Some of these results are doubtful; see the notes after them.", "values": {"electron_mass_mₑ": 0.68, "electron_masses_by_direction_mₑ": {"along b": 0.51, "along a": 0.65, "along c": 1.1}, "electron_density_of_states_mass_mₑ": 1.2, "effective_density_of_conduction_states_at_300_K_per_cm3": 3.2e+19, "conduction_bottom_at": "near k = (0.38, 0.5, 0.02)", "distance_to_the_next_conduction_band_eV": 0.0, "hole_mass_mₑ": 0.98, "hole_masses_by_direction_mₑ": {"along a": 0.41, "along b": 1.7, "along c": 36}, "hole_density_of_states_mass_mₑ": 5.2, "effective_density_of_valence_states_at_300_K_per_cm3": 3e+20, "valence_top_at": "near k = (0.5, 0.47, 0.33)", "distance_to_the_next_valence_band_eV": 0.0}, "structure": {"cell": {"a": 7.708, "b": 5.934, "c": 5.104}, "sites": [["Na", "4b", 0.237, 0.1806, 0], ["Sn", "2a", 0, 0.7398, 0.0022], ["Ge", "2a", 0, 0.3566, 0.5314], ["O", "2a", 0, 0.4103, 0.878], ["O", "2a", 0, 0.6331, 0.3925], ["O", "4b", 0.193, 0.213, 0.4643]], "relaxed_in": "r²SCAN", "starting_structure": "a calculated one from the Alexandria database"}, "ground_state": {"method": "r²SCAN", "program": "dft", "energy_above_hull_meV_per_atom": 43, "magnetic_order": "none"}, "notes_on_the_results": {"notes": ["HSE06 puts the valence top at zone-boundary point k = (0.5, 0.5, 0.5), so the holes' masses may differ from these."]}, "run_times": {"this_property": ["r²SCAN single point with band energies, 6 runs (16 atoms, 54 k-points): from 14 s (bands at 54 k-points) to 47 s (bands at 253 k-points) on 16 vCPUs (Intel Xeon), summing to 3.0 min.", "r²SCAN single point with band energies (16 atoms, 54 k-points, bands at 2 k-points): 19 s on 4 vCPUs (Intel Xeon).", "BoltzTraP2, band interpolation and Boltzmann transport (16 atoms, 4 bands, 794 irreducible k-points): 29 s on 4 vCPUs (Intel Xeon).", "Together these used 51 vCPU-minutes."]}}